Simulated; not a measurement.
{"series": "Core levels after a step on several surfaces: Zr(NEtMe)₄ binds at X–H and loses NEtMe as HNEtMe", "what_changes": "the surface", "about": "These values are gathered from the members' own records, and the series may have further members that aren't given here. A pair of members is compared in the methods that have both. The methods disagree on it if two put it in opposite orders, each by more than any stated margin, and it's otherwise too close to tell if one is within that margin. Signs are counted likewise. A percentage is null where the mean size is within the margin. Agreement between methods doesn't show that they're right.", "quantities": [{"quantity": "Zr 3d5/2 binding energy from the clean face's vacuum level, in eV", "methods_and_checks": ["Plane-wave PAW DFT in VASP 6.6.1, as the difference of total energies with and without a core hole, corrected on a surface for the hole's periodic images. Each functional takes the same structure, which r²SCAN+rVV10 in our DFT code relaxed, mostly from a learned potential's proposal. Each element's binding energies are tied to one measured line, so the functionals' agreement on their size shows little, and it's their changes between members that test them. The runs have a frozen core, and on our test molecules r²SCAN's 2p shifts of Al, Si, P and S were on average 6 to 7% larger than all-electron PySCF's, by up to 0.6 eV, and some metals' were off by as large a share or more. A small shift whose initial- and final-state parts nearly cancel can be off by a larger one. A member with unlike atoms of an element gives the sort that its note names. Unless the quantity names an element, that atom can be of another element from one member to the next, as the one that binds comes first. Outside metals each face has its own zero, its vacuum level, so a change of binding energy between faces includes that of their potentials, and spectra wouldn't show it as it stands. Members can differ in their site and coverage, and their own records have the known errors."], "members": [{"member": "amorphous Ta₂O₅ with 4.7 OH per nm²", "note": "3d5/2 of Zr in C9H24N3Zr, bonded to 3 N, and to 2 O of the surface; its sort is unchecked against measurements", "r²SCAN": 185.32, "HSE06": 185.34, "PBEsol": 184.99}, {"member": "hydroxylated hexagonal La₂O₃(0001), with 10.0 OH per nm²", "note": "3d5/2 of Zr in C9H24N3Zr, bonded to 3 N, and to 2 O of the surface; its own record has a doubt; its sort is unchecked against measurements. Its energy was slow to settle, as La₂O₃'s is without a hole too.", "r²SCAN": 184.04, "HSE06": 184.02, "PBEsol": 183.71}, {"member": "hydroxylated monoclinic ZrO₂(-111), with 4.5 bridging OH per nm²", "note": "3d5/2 of Zr in C9H24N3Zr, bonded to 3 N, and to 2 O of the surface; its sort is unchecked against measurements", "r²SCAN": 185.27, "HSE06": 185.27, "PBEsol": 185.0}, {"member": "hydroxylated monoclinic ZrO₂(001), with 7.5 bridging OH per nm²", "note": "3d5/2 of Zr in C9H24N3Zr, bonded to 3 N, and to 3 O of the surface; its sort is unchecked against measurements", "r²SCAN": 185.68, "HSE06": 185.7, "PBEsol": 185.33}, {"member": "hydroxylated α-Al₂O₃(0001), with 15.3 bridging OH per nm²", "note": "3d5/2 of Zr in C9H24N3Zr, bonded to 3 N, and to 3 O of the surface; its own record has a doubt; its sort is unchecked against measurements", "r²SCAN": 184.42, "HSE06": 184.41, "PBEsol": 184.1}, {"member": "α-cristobalite SiO₂(101) with 4.9 single silanols per nm²", "note": "3d5/2 of Zr in C9H24N3Zr, bonded to 3 N, and to 2 O of the surface; its own record has a doubt; its sort is unchecked against measurements", "r²SCAN": 186.04, "HSE06": 186.05, "PBEsol": 185.73}, {"member": "β-Si₃N₄(0001) with 6.0 NH₂ and 6.0 NH per nm²", "note": "3d5/2 of Zr in C9H24N3Zr, bonded to 3 N, and to 2 N of the surface; its own record has a doubt; its sort is unchecked against measurements", "r²SCAN": 184.3, "HSE06": 184.3, "PBEsol": 183.98}], "agreement": {"margin": 0.1, "all methods": {"on_each_member's_sign": {"agree": 7, "disagree": 0}, "on_each_pair's_order": {"agree": 20, "disagree": 0, "too_close_to_tell": 1}}, "HSE06 against r²SCAN": {"on_each_member's_sign": {"agree": 7, "disagree": 0}, "on_each_pair's_order": {"agree": 20, "disagree": 0, "too_close_to_tell": 1}, "mean_difference": 0.00286, "mean_absolute_difference_as_percent_of_the_mean_size": 0.0, "mean_absolute_difference_in_changes_between_members_as_percent_of_their_mean_size": 2.0}, "PBEsol against r²SCAN": {"on_each_member's_sign": {"agree": 7, "disagree": 0}, "on_each_pair's_order": {"agree": 20, "disagree": 0, "too_close_to_tell": 1}, "mean_difference": -0.319, "mean_absolute_difference_as_percent_of_the_mean_size": 0.2, "mean_absolute_difference_in_changes_between_members_as_percent_of_their_mean_size": 3.0}}}, {"quantity": "N 1s binding energy from the clean face's vacuum level, in eV", "methods_and_checks": ["Plane-wave PAW DFT in VASP 6.6.1, as the difference of total energies with and without a core hole, corrected on a surface for the hole's periodic images. Each functional takes the same structure, which r²SCAN+rVV10 in our DFT code relaxed, mostly from a learned potential's proposal. Each element's binding energies are tied to one measured line, so the functionals' agreement on their size shows little, and it's their changes between members that test them. The runs have a frozen core, and on our test molecules r²SCAN's 2p shifts of Al, Si, P and S were on average 6 to 7% larger than all-electron PySCF's, by up to 0.6 eV, and some metals' were off by as large a share or more. A small shift whose initial- and final-state parts nearly cancel can be off by a larger one. A member with unlike atoms of an element gives the sort that its note names. Unless the quantity names an element, that atom can be of another element from one member to the next, as the one that binds comes first. Outside metals each face has its own zero, its vacuum level, so a change of binding energy between faces includes that of their potentials, and spectra wouldn't show it as it stands. Members can differ in their site and coverage, and their own records have the known errors."], "members": [{"member": "amorphous Ta₂O₅ with 4.7 OH per nm²", "note": "1s of N in C9H24N3Zr, bonded to 2 C and Zr; the mean of 1 at 401.97 and 2 at 402.32 in r²SCAN; its sort is unchecked against measurements", "r²SCAN": 402.21, "HSE06": 402.24, "PBEsol": 402.38}, {"member": "hydroxylated hexagonal La₂O₃(0001), with 10.0 OH per nm²", "note": "1s of N in C9H24N3Zr, bonded to 2 C and Zr; its own record has a doubt; its sort is unchecked against measurements. Its energy was slow to settle, as La₂O₃'s is without a hole too.", "r²SCAN": 401.14, "HSE06": 401.19, "PBEsol": 401.29}, {"member": "hydroxylated monoclinic ZrO₂(-111), with 4.5 bridging OH per nm²", "note": "1s of N in C9H24N3Zr, bonded to 2 C and Zr, and to Zr of the surface; its sort is unchecked against measurements", "r²SCAN": 402.46, "HSE06": 402.55, "PBEsol": 402.64}, {"member": "hydroxylated monoclinic ZrO₂(001), with 7.5 bridging OH per nm²", "note": "1s of N in C9H24N3Zr, bonded to 2 C and Zr, and to Zr of the surface; its sort is unchecked against measurements", "r²SCAN": 402.57, "HSE06": 402.67, "PBEsol": 402.72}, {"member": "hydroxylated α-Al₂O₃(0001), with 15.3 bridging OH per nm²", "note": "1s of N in C9H24N3Zr, bonded to 2 C and Zr; its own record has a doubt; its sort is unchecked against measurements", "r²SCAN": 401.25, "HSE06": 401.28, "PBEsol": 401.45}, {"member": "α-cristobalite SiO₂(101) with 4.9 single silanols per nm²", "note": "1s of N in C9H24N3Zr, bonded to 2 C and Zr; its own record has a doubt; its sort is unchecked against measurements", "r²SCAN": 402.92, "HSE06": 402.97, "PBEsol": 403.11}, {"member": "β-Si₃N₄(0001) with 6.0 NH₂ and 6.0 NH per nm²", "note": "1s of N in C9H24N3Zr, bonded to 2 C and Zr; its own record has a doubt; its sort is unchecked against measurements", "r²SCAN": 401.19, "HSE06": 401.23, "PBEsol": 401.38}], "agreement": {"margin": 0.1, "all methods": {"on_each_member's_sign": {"agree": 7, "disagree": 0}, "on_each_pair's_order": {"agree": 17, "disagree": 0, "too_close_to_tell": 4}}, "HSE06 against r²SCAN": {"on_each_member's_sign": {"agree": 7, "disagree": 0}, "on_each_pair's_order": {"agree": 18, "disagree": 0, "too_close_to_tell": 3}, "mean_difference": 0.0557, "mean_absolute_difference_as_percent_of_the_mean_size": 0.0, "mean_absolute_difference_in_changes_between_members_as_percent_of_their_mean_size": 3.7}, "PBEsol against r²SCAN": {"on_each_member's_sign": {"agree": 7, "disagree": 0}, "on_each_pair's_order": {"agree": 18, "disagree": 0, "too_close_to_tell": 3}, "mean_difference": 0.176, "mean_absolute_difference_as_percent_of_the_mean_size": 0.0, "mean_absolute_difference_in_changes_between_members_as_percent_of_their_mean_size": 2.7}}}, {"quantity": "C 1s binding energy from the clean face's vacuum level, in eV", "methods_and_checks": ["Plane-wave PAW DFT in VASP 6.6.1, as the difference of total energies with and without a core hole, corrected on a surface for the hole's periodic images. Each functional takes the same structure, which r²SCAN+rVV10 in our DFT code relaxed, mostly from a learned potential's proposal. Each element's binding energies are tied to one measured line, so the functionals' agreement on their size shows little, and it's their changes between members that test them. The runs have a frozen core, and on our test molecules r²SCAN's 2p shifts of Al, Si, P and S were on average 6 to 7% larger than all-electron PySCF's, by up to 0.6 eV, and some metals' were off by as large a share or more. A small shift whose initial- and final-state parts nearly cancel can be off by a larger one. A member with unlike atoms of an element gives the sort that its note names. Unless the quantity names an element, that atom can be of another element from one member to the next, as the one that binds comes first. Outside metals each face has its own zero, its vacuum level, so a change of binding energy between faces includes that of their potentials, and spectra wouldn't show it as it stands. Members can differ in their site and coverage, and their own records have the known errors."], "members": [{"member": "amorphous Ta₂O₅ with 4.7 OH per nm²", "note": "1s of C in C9H24N3Zr, bonded to 2 H, N and C; its sort is unchecked against measurements", "r²SCAN": 290.06, "HSE06": 290.11, "PBEsol": 290.05}, {"member": "hydroxylated hexagonal La₂O₃(0001), with 10.0 OH per nm²", "note": "1s of C in C9H24N3Zr, bonded to 2 H, N and C; its own record has a doubt; its sort is unchecked against measurements. Its energy was slow to settle, as La₂O₃'s is without a hole too.", "r²SCAN": 289.43, "HSE06": 289.48, "PBEsol": 289.4}, {"member": "hydroxylated monoclinic ZrO₂(-111), with 4.5 bridging OH per nm²", "note": "1s of C in C9H24N3Zr, bonded to 3 H and N; its sort is unchecked against measurements", "r²SCAN": 289.93, "HSE06": 289.97, "PBEsol": 289.89}, {"member": "hydroxylated monoclinic ZrO₂(001), with 7.5 bridging OH per nm²", "note": "1s of C in C9H24N3Zr, bonded to 2 H, N and C; its sort is unchecked against measurements", "r²SCAN": 290.44, "HSE06": 290.5, "PBEsol": 290.42}, {"member": "hydroxylated α-Al₂O₃(0001), with 15.3 bridging OH per nm²", "note": "1s of C in C9H24N3Zr, bonded to 3 H and N; its own record has a doubt; its sort is unchecked against measurements", "r²SCAN": 289.35, "HSE06": 289.36, "PBEsol": 289.33}, {"member": "α-cristobalite SiO₂(101) with 4.9 single silanols per nm²", "note": "1s of C in C9H24N3Zr, bonded to 3 H and N; the mean of 2 at 290.66 and 1 at 291.06 in r²SCAN; its own record has a doubt; its sort is unchecked against measurements", "r²SCAN": 290.8, "HSE06": 290.81, "PBEsol": 290.77}, {"member": "β-Si₃N₄(0001) with 6.0 NH₂ and 6.0 NH per nm²", "note": "1s of C in C9H24N3Zr, bonded to 3 H and N; its own record has a doubt; its sort is unchecked against measurements", "r²SCAN": 289.18, "HSE06": 289.18, "PBEsol": 289.16}], "agreement": {"margin": 0.1, "all methods": {"on_each_member's_sign": {"agree": 7, "disagree": 0}, "on_each_pair's_order": {"agree": 20, "disagree": 0, "too_close_to_tell": 1}}, "HSE06 against r²SCAN": {"on_each_member's_sign": {"agree": 7, "disagree": 0}, "on_each_pair's_order": {"agree": 20, "disagree": 0, "too_close_to_tell": 1}, "mean_difference": 0.0314, "mean_absolute_difference_as_percent_of_the_mean_size": 0.0, "mean_absolute_difference_in_changes_between_members_as_percent_of_their_mean_size": 3.9}, "PBEsol against r²SCAN": {"on_each_member's_sign": {"agree": 7, "disagree": 0}, "on_each_pair's_order": {"agree": 20, "disagree": 0, "too_close_to_tell": 1}, "mean_difference": -0.0243, "mean_absolute_difference_as_percent_of_the_mean_size": 0.0, "mean_absolute_difference_in_changes_between_members_as_percent_of_their_mean_size": 1.6}}}, {"quantity": "shift from the substrate's own line, of a surface atom that the species has changed, in eV", "methods_and_checks": ["Plane-wave PAW DFT in VASP 6.6.1, as the difference of total energies with and without a core hole, corrected on a surface for the hole's periodic images. Each functional takes the same structure, which r²SCAN+rVV10 in our DFT code relaxed, mostly from a learned potential's proposal. Each element's binding energies are tied to one measured line, so the functionals' agreement on their size shows little, and it's their changes between members that test them. The runs have a frozen core, and on our test molecules r²SCAN's 2p shifts of Al, Si, P and S were on average 6 to 7% larger than all-electron PySCF's, by up to 0.6 eV, and some metals' were off by as large a share or more. A small shift whose initial- and final-state parts nearly cancel can be off by a larger one. A member with unlike atoms of an element gives the sort that its note names. Unless the quantity names an element, that atom can be of another element from one member to the next, as the one that binds comes first. Outside metals each face has its own zero, its vacuum level, so a change of binding energy between faces includes that of their potentials, and spectra wouldn't show it as it stands. Members can differ in their site and coverage, and their own records have the known errors."], "members": [{"member": "amorphous Ta₂O₅ with 4.7 OH per nm²", "note": "1s of surface O bonded to H and Ta, and to Zr of the species; its sort is unchecked against measurements", "r²SCAN": 1.02, "HSE06": 0.98, "PBEsol": 0.9}, {"member": "hydroxylated hexagonal La₂O₃(0001), with 10.0 OH per nm²", "note": "1s of surface O bonded to 2 La, and to Zr of the species; its own record has a doubt; its sort is unchecked against measurements. Its energy was slow to settle, as La₂O₃'s is without a hole too.", "r²SCAN": 0.63, "HSE06": 0.65, "PBEsol": 0.54}, {"member": "hydroxylated monoclinic ZrO₂(-111), with 4.5 bridging OH per nm²", "note": "3d5/2 of surface Zr bonded to 6 O, and to N of the species; its sort is unchecked against measurements", "r²SCAN": -0.04, "HSE06": -0.01, "PBEsol": -0.04}, {"member": "hydroxylated monoclinic ZrO₂(001), with 7.5 bridging OH per nm²", "note": "1s of surface O bonded to 2 Zr, and to Zr of the species; its sort is unchecked against measurements", "r²SCAN": -0.37, "HSE06": -0.38, "PBEsol": -0.36}, {"member": "hydroxylated α-Al₂O₃(0001), with 15.3 bridging OH per nm²", "note": "1s of surface O bonded to 2 Al, and to Zr of the species; its own record has a doubt; its sort is unchecked against measurements", "r²SCAN": -0.91, "HSE06": -0.86, "PBEsol": -0.87}, {"member": "α-cristobalite SiO₂(101) with 4.9 single silanols per nm²", "note": "1s of surface O bonded to Si, and to Zr of the species; its own record has a doubt; its sort is unchecked against measurements", "r²SCAN": -1.78, "HSE06": -1.77, "PBEsol": -1.72}, {"member": "β-Si₃N₄(0001) with 6.0 NH₂ and 6.0 NH per nm²", "note": "1s of surface N bonded to H and Si, and to Zr of the species; its own record has a doubt; its sort is unchecked against measurements", "r²SCAN": -0.24, "HSE06": -0.21, "PBEsol": -0.24}], "agreement": {"margin": 0.1, "all methods": {"on_each_member's_sign": {"agree": 6, "disagree": 0, "too_close_to_tell": 1}, "on_each_pair's_order": {"agree": 21, "disagree": 0}}, "HSE06 against r²SCAN": {"on_each_member's_sign": {"agree": 6, "disagree": 0, "too_close_to_tell": 1}, "on_each_pair's_order": {"agree": 21, "disagree": 0}, "mean_difference": 0.0129, "mean_absolute_difference_as_percent_of_the_mean_size": 3.8, "mean_absolute_difference_in_changes_between_members_as_percent_of_their_mean_size": 3.1}, "PBEsol against r²SCAN": {"on_each_member's_sign": {"agree": 6, "disagree": 0, "too_close_to_tell": 1}, "on_each_pair's_order": {"agree": 21, "disagree": 0}, "mean_difference": -0.0143, "mean_absolute_difference_as_percent_of_the_mean_size": 6.4, "mean_absolute_difference_in_changes_between_members_as_percent_of_their_mean_size": 6.9}}}]}